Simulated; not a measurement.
{"step": "SiFN(CH3)2* → N(CH3)2* + SiF*", "face": "NiSi(010)", "about": "Part of a network of reactions for the thermal atomic layer deposition of NiSi on itself. The slab was cut from the crystal at rev-vdW-DF2's lattice (a = 5.156, b = 3.364, c = 5.600 Å), and is 6.7 Å thick, with its lowest 40% of atoms held and Ni and Si outermost. In rev-vdW-DF2 its surface energy is 16% above that of the lowest face that was tried, (111), at chemical potentials midway between those of the film's equilibria with its two neighbouring solids. In rev-vdW-DF2's tests of this slab with Cl, CO and an adatom, a finer k-mesh than the energies' moved an energy of adsorption by up to 0.01 eV (0.9%), a wider cell (where the site was the same) by 0.05 eV (3.9%), and more held layers by 0.03 eV (2.3%), where the percentages are of those energies' mean size. Large adsorbates in the wide cell also shift the top atoms sideways, by up to 0.5 Å, which those tests don't cover. ", "method": "Plane-wave PAW DFT in our DFT code. rev-vdW-DF2 made the structures and vibrations, from starts that learned potentials proposed, and r²SCAN+rVV10, optB88-vdW and RPBE are single points on those structures. optB88-vdW is close kin to rev-vdW-DF2, so their agreement shows little, and RPBE has no dispersion, so it binds large fragments too weakly. A star marks what is adsorbed. Each fragment is alone in its cell on a clean face, where a film that grows is crowded and rough. Energies are electronic, with no zero-point energy unless they say so. The slab is Ni40Si40, with its lowest 32 atoms held, in a cell of 1.16 nm² by 22.5 Å, with a dipole correction. Its k-mesh is 2×2 shifted for structures and 3×3 shifted for energies, which are extrapolated from a Gaussian smearing of 0.2 eV. Each energy had a search for lower electronic states. rev-vdW-DF2's also tested for a magnet, and the other methods have spin only where it found one. Wavenumbers are with the slab held still, so by the reduced mass the stretch of a bond to one of its atoms is too low, by up to about half where that atom is much the lighter. Reactants and products are each at their lowest found, and apart, from runs that aren't among those timed here. Atoms count as bonded within 1.22 times the sum of their covalent radii plus 0.1 Å, and hollows of different stacking aren't told apart.", "search": "The learned potential PET-MAD began 18 scans and 40 guesses with the bonds half made, and refined the lowest, which it also tried at 24 other places. Another learned potential climbed from 32 copies of the lowest tops. DFT tried 2 of the lowest paths, and a lower one may exist. Moves between sites and conformers are taken to be faster than the step. One calculator jumped between all these structures, which is the likely cause of any warning on its trajectory's energy.", "known_errors": ["Against 15 barriers of small molecules on Ru, Rh, Ir and NiAl, derived from measurements (three are those of functionals that match molecular beams, one of them RPBE), the mean absolute error was 0.41 eV (46% of the mean size) in rev-vdW-DF2, 0.50 (55%) in r²SCAN+rVV10, 0.35 (39%) in optB88-vdW and 0.16 (18%) in RPBE. On average rev-vdW-DF2 put the 7 from the gas 0.56 eV (77%) too low, the 5 splittings on the surface 0.29 eV (31%) too low and the 3 recombinations 0.28 eV (22%) too high. In rev-vdW-DF2, 29 differences between them of over 0.2 eV (0.87 on average) were 58% off, and 86% had the right sign. So rev-vdW-DF2 missed our pass mark (0.2 eV and 25%, with differences under 50% off and 85% right in sign). RPBE met it. Trends between faces are barely tested. No measured case had a halogen, a precursor or a large ligand, or was on Mo or a silicide.", "A random 162 steps were searched again on PET-MAD alone, about three times as hard and from another seed. In rev-vdW-DF2 its top was over 0.1 eV lower (about 14% of a typical barrier) in 24, and that much higher in 11. Only 10 of the lower ones were converged saddles that lead to the products, and those were at most 0.5 eV lower.", "As a test of the program alone, VASP made r²SCAN+rVV10 single points on the same structures for 1099 steps of smaller fragments without spin. Its barriers differed from our DFT code's by a mean 0.004 eV (0.6% of their mean size), and by at most 0.03."], "outcome": "The top is a saddle that was converged on DFT's forces, with a negative curvature along its mode. DFT relaxations from its two sides gave the structures before and after it. Those could stop at 0.05 eV/Å, so either may be a shelf and no true minimum.", "top_above_the_reactants_eV": {"rev-vdW-DF2": 0.3, "r²SCAN+rVV10": 0.35, "optB88-vdW": 0.3, "RPBE": 0.22, "range": "0.13 eV, 44% of their mean size (0.05 eV without RPBE)"}, "reaction_energy_eV": {"rev-vdW-DF2": 0.16, "r²SCAN+rVV10": 0.21, "optB88-vdW": 0.18, "RPBE": 0.15, "range": "0.06 eV, 34% of their mean size (0.05 eV without RPBE)", "signs": "agree"}, "rates": {"about": "By transition-state theory, at kT/h over the highest in free energy of the top and the two sides, with no tunnelling, diffusion or count of equivalent paths. Where two fragments meet, a constant is per site, and is to be multiplied by both coverages. The adsorbate's atoms vibrate harmonically on a rigid slab, with imaginary modes and those under 50 cm⁻¹ raised to that, which understates the entropy of what is loosely bound.", "°C": [200, 300, 400], "forward": {"rev-vdW-DF2_zero_point_change_to_the_top_eV": -0.05, "rev-vdW-DF2_prefactor_over_the_top_at_300_°C_per_s": "1.6e+13", "log10_rate_constant_per_s": {"rev-vdW-DF2": [10.5, 11.0, 11.4], "r²SCAN+rVV10": [10.0, 10.6, 11.0], "optB88-vdW": [10.5, 11.0, 11.4], "RPBE": [11.3, 11.7, 11.9], "range": [1.3, 1.1, 0.9], "range_without_RPBE": [0.5, 0.4, 0.4]}}, "backward": {"rev-vdW-DF2_zero_point_change_to_the_top_eV": 0.0, "rev-vdW-DF2_prefactor_over_the_top_at_300_°C_per_s": "7.2e+12", "log10_rate_constant_per_s": {"rev-vdW-DF2": [11.4, 11.7, 11.9], "r²SCAN+rVV10": [11.4, 11.7, 11.8], "optB88-vdW": [11.7, 11.9, 12.0], "RPBE": [12.1, 12.3, 12.4], "range": [0.7, 0.6, 0.6], "range_without_RPBE": [0.3, 0.2, 0.2]}}}, "in_rev-vdW-DF2": {"apart": {"SiFN(CH3)2*": "N to 1 Si; Si to 1 Ni and 2 Si", "N(CH3)2*": "N to 2 Si", "SiF*": "Si to 2 Ni and 2 Si"}, "along_the_path": {"before": {"eV_against_the_top_on_the_structures_mesh": -0.31, "parting_N5–Si10_Å": 1.94, "bonded": "N to 1 Si; Si to 1 Ni and 2 Si"}, "top": {"eV_against_the_top_on_the_structures_mesh": 0.0, "parting_N5–Si10_Å": 2.66, "bonded": "N to 1 Si; Si to 2 Ni and 3 Si"}, "after": {"eV_against_the_top_on_the_structures_mesh": -0.07, "parting_N5–Si10_Å": 3.31, "bonded": "N to 1 Si; Si to 2 Ni and 2 Si"}}, "at_the_top": {"bonds_to_the_slab_Å": {"N5–Si(s)": [1.78], "Si10–Ni(s)": [2.23, 2.82], "Si10–Si(s)": [2.37, 2.74, 2.87]}, "own_bonds_Å": {"C1–N5": 1.46, "N5–C6": 1.47, "Si10–F11": 1.62}, "bader_charge_e": -0.48, "bader_charges_e": {"C1": 0.32, "N5": -1.4, "C6": 0.31, "Si10": 1.07, "F11": -0.86}, "work_function_eV": {"clean": 5.01, "with_it": 4.67}, "d_band_centre_of_the_bonded_atoms_when_clean_eV": -1.77, "largest_move_of_a_slab_atom_Å": 0.17, "wavenumbers_cm-1": "140i 89 98 115 128 159 207 222 231 283 297 322 335 521 801 921 1028 1066 1113 1125 1221 1377 1401 1403 1425 1429 1447 2857 2900 2920 2947 2969 3002", "structure_Å": "C1 0.00 0.00 2.42; H2 0.14 -1.04 2.75; H3 0.15 0.67 3.29; H4 0.78 0.24 1.68; N5 -1.33 0.21 1.86; C6 -2.36 -0.13 2.85; H7 -2.33 -1.20 3.10; H8 -3.36 0.11 2.45; H9 -2.20 0.46 3.77; Si10 -1.80 2.76 1.25; F11 -1.94 2.93 2.86; Si(s) -1.83 0.11 0.15; Si(s) 0.27 2.80 0.09; Si(s) -1.66 5.22 0.06; Ni(s) -3.80 4.30 0.00; Ni(s) -3.29 1.84 -0.13"}}, "run_times": ["a search for a fragment's poses with the learned potential PET-MAD (91 atoms): 703 s on 16 vCPUs (Intel Xeon).", "a search for a step's saddles with the learned potential PET-MAD (91 atoms): 846 s on 16 vCPUs (Intel Xeon).", "rev-vdW-DF2 search for a saddle and its ends in our DFT code, with the learned potential PET-MAD choosing the steps (91 atoms): 1,459 s on 16 vCPUs (AMD EPYC).", "rev-vdW-DF2 relaxation of a slab in our DFT code (80 atoms): 40 s on 16 vCPUs (Intel Xeon).", "rev-vdW-DF2 single point on a slab in our DFT code, with a search for lower electronic states, 3 runs (80 to 91 atoms): 25 to 288 s each on 16 vCPUs (AMD EPYC, Intel Xeon).", "r²SCAN+rVV10 single point on a slab in our DFT code, with a search for lower electronic states, 2 runs (80 to 91 atoms): 145 to 243 s each on 16 vCPUs (AMD EPYC, Intel Xeon).", "optB88-vdW single point on a slab in our DFT code, with a search for lower electronic states, 2 runs (80 to 91 atoms): 48 to 52 s each on 16 vCPUs (AMD EPYC, Intel Xeon).", "RPBE single point on a slab in our DFT code, with a search for lower electronic states, 2 runs (80 to 91 atoms): 28 to 37 s each on 16 vCPUs (AMD EPYC).", "searches for saddles and their ends with a learned potential, and not DFT (91 atoms): 28 s on one shared H100.", "rev-vdW-DF2 force constants of an adsorbate by finite differences in our DFT code, 2 runs (91 atoms): 528 to 850 s each on 16 vCPUs (AMD EPYC, Intel Xeon)."]}